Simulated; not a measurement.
{"formula": "Fe3PtN", "space_group": "Pm-3m", "property": "plasma frequency and Fermi velocity", "method": {"name": "r²SCAN", "program": "The DFT code and BoltzTraP2 26.3.1", "known_error": "In our tests on 28 metals, its plasma frequencies missed the measured ones by 13% in the median and were mostly too high, most of all in the magnets Fe and FeSn, at 1.7 and 2.6 times the measured."}, "notes": ["BoltzTraP2 interpolated the bands from 330 irreducible k-points. The sums over the Fermi surface are at 300 K, without spin–orbit coupling. The plasma frequency is Drude's, unscreened. All electrons are taken to have one mean free path λ, which isn't calculated. Correlations that make electrons heavier are left out.", "These are the figures of the magnetic order that is given, and can change much with that order.", "The remaining notes are on the crystal's structure and ground state.", "r²SCAN can give a metal moments that are too large, or that the real one lacks, and can choose the wrong order."], "structure": {"cell": {"a": 3.846}, "sites": [["Fe", "3c", 0, 0.5, 0.5], ["Pt", "1a", 0, 0, 0], ["N", "1b", 0.5, 0.5, 0.5]], "relaxed_in": "r²SCAN", "starting_structure": "a calculated one from the Materials Project"}, "values": {"plasma_frequency_eV": 4.0, "rms_fermi_velocity_1e5_m_per_s": 3.25, "resistivity_times_mean_free_path_1e-16_ohm_m2": 11.0, "spin_polarisation_of_current_percent": -27}, "ground_state": {"method": "r²SCAN", "program": "dft", "energy_above_hull_meV_per_atom": 0, "magnetic_order": "ferromagnetic"}, "notes_on_the_results": {"notes": ["The mean plasma frequency is 2.42 eV for the majority spin and 3.19 eV for the minority spin, which add in squares. In these sums the two spins have 0.10 and 0.56 states per eV and atom, with root-mean-square velocities of 5.10 and 2.80 × 10⁵ m/s. With one relaxation time, the current's spin polarisation is 27%, in favour of the minority spin."]}, "run_times": {"this_property": ["r²SCAN single point with band energies, 5 runs (5 atoms, 1,458 k-points, spin-polarised): from 15 s (bands at 60 k-points) to 26 s (bands at 330 k-points) on 4 vCPUs, summing to 1.9 min.", "BoltzTraP2, band interpolation and Boltzmann transport, 3 runs (5 atoms, 8 bands): from 9 s (60 irreducible k-points) to 18 s (330 irreducible k-points) on 4 vCPUs (AMD EPYC), summing to 37 s.", "Together these used 10 vCPU-minutes."]}}